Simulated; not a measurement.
{"formula": "SrSbO2F", "space_group": "P2_1/m", "property": "band gap under pressure", "method": {"name": "r²SCAN, from cells of slightly less and more volume with the shape and atoms relaxed, at 0 K", "program": "dft", "known_error": "In our tests of r²SCAN on nine mostly stiff crystals without moments, the gap's dE/d ln V was on average 1.0 eV from the measured one and its dE/dP 7 meV per GPa, though a soft crystal's error per GPa can be many times that."}, "notes": ["The slopes leave out spin–orbit coupling, which can change them.", "The remaining notes are on the crystal's structure and ground state.", "The gap in r²SCAN is typically 20 to 30% too narrow, by our tests."], "caution": "Some of these results are doubtful; see the notes after them.", "structure": {"cell": {"a": 6.42, "b": 4.056, "c": 7.772, "beta": 111.01}, "sites": [["Sr", "2e", 0.225, 0.25, 0.4557], ["Sb", "2e", 0.1766, 0.25, 0.9367], ["O", "2e", 0.0152, 0.25, 0.6752], ["O", "2e", 0.9462, 0.25, 0.0657], ["F", "2e", 0.5643, 0.25, 0.3882]], "relaxed_in": "r²SCAN", "starting_structure": "a calculated one from the Alexandria database"}, "values": {"gap_slope_with_pressure_meV_per_GPa": -161, "gap_slope_with_log_volume_eV": 4.87, "least_direct_gap_slope_with_log_volume_eV": -0.17, "hydrostatic_bulk_modulus_GPa": 30.3}, "ground_state": {"method": "r²SCAN", "program": "dft", "energy_above_hull_meV_per_atom": 59, "band_gap_eV": 3.33, "band_gap_with_spin_orbit_eV": 3.32, "magnetic_order": "none"}, "notes_on_the_results": {"notes": ["With 2% less and more volume (steps of 0.02 in ln V), and the shape and atoms relaxed, the pressure changes by +0.64 and −0.57 GPa, which is a bulk modulus of 30.3 GPa. Each 1% of volume changes a by 0.39%, b by 0.10% and c by 0.15%, and the angles too.", "The r²SCAN gap changes by −100 meV when squeezed and by +95 meV when stretched, so dE/d ln V is 4.87 eV and dE/dP is −160.7 meV per GPa.", "The least direct gap changes by +7 meV when squeezed and by 0 meV when stretched, so its dE/d ln V is −0.17 eV and its dE/dP is 5.7 meV per GPa. The two sides differ, so that slope is rough.", "A slope of under 1 eV in the volume is within the method's error, so even its sign is unsure."]}, "run_times": {"this_property": ["r²SCAN relaxation in a fixed cell, 9 runs (10 atoms, 200 k-points): from 11 s (3 steps) to 17 s (5 steps) on 16 vCPUs (AMD EPYC), summing to 2.0 min.", "r²SCAN single point with band energies, 3 runs (10 atoms): from 11 s (48 k-points, bands at 63 k-points) to 14 s (50 k-points, bands at 63 k-points) on 4 vCPUs (AMD EPYC), summing to 38 s.", "Together these used 35 vCPU-minutes."]}}